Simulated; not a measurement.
{"film": "amorphous Ga–Zn oxide (Ga:Zn = 1:1)", "defect": "an oxygen vacancy", "series": "Oxygen vacancies in amorphous Ga–Zn oxide (Ga:Zn = 1:1), from site to site", "method": "Plane-wave PAW DFT in our DFT code, at the one k-point (¼, ¼, ¼) and at the film's own fixed lattice. r²SCAN found the structures, with the middle of a smooth cutoff at 330 eV in the searches and then at 540 eV. HSE06, DD-PBE0 and HISS are single points at those structures, at 510 eV. DD-PBE0 has 1/ε∞ = 0.306 of exact exchange, by the film's calculated ε∞, and HISS is a double range-separated hybrid. An even number of electrons was relaxed without spin, and then tested for a lower magnetic state in r²SCAN, but in the hybrids only at saddles with a narrow gap. \"HSE06, relaxed\" is no single point, but has each structure converged again in HSE06. At each charge DFT relaxed starting structures about the site, and for a full shell that stayed there a learned potential proposed more. The lowest form at the site was taken, which needn't be the lowest in the cell. Where hops were searched, it then settled, step by step, into any lower minimum that it reaches with its electrons kept, either over less than 0.2 eV or, if that minimum is no hop away, by a way no higher than its lowest hop. Values are for the settled form unless they say otherwise. A vacancy lies at that O site of the perfect film which is left over when all O are matched to those by the least movement, so it can move while trapped electrons stay on some of the same metals. An ionised one often settles at another site, and its main level then includes that move. Annealing, which wasn't done, would let an ionised one find lower sites and the glass close up further about it, and so raise its levels. A formation energy has the Fermi level at the conduction edge, counts O from ½O₂ and H from ½H₂ at rest, and has Kumagai and Oba's correction for a charge's images. A level (q/q′) is the Fermi level at which those charges tie. Levels are counted from the same method's conduction edge in the perfect cell, with its atoms at rest, so a negative one is in the gap and a positive one in the band. That edge is at Γ, from a 2×2×2 mesh. Electrons that spread over more than a quarter of the atoms are the band's, and give no value. Atoms' shares and charges, lengths and harmonic wavenumbers are r²SCAN's. A free energy adds the ideal gas and three modes for each atom that comes or goes, and no other change in the film's vibrations or edges. To see whether the glass itself had relaxed, each full shell's form was undone, with any missing O put back in the best of up to 25 holes. A form one hop away wasn't, and may include such a gain. It's the end of one of the lowest few hops, and others may end lower. In, Ga and Zn count as bonded to O within 2.65, 2.35 and 2.5 Å, and to H within 2.45, 2.2 and 2.25. A bond to O is broken or made if it passes that by 0.15 Å on both sides. Coordinates are in Å from the O, the vacant site, the H or the middle of two H.", "film's_making": "The film is modelled by 8 cubic, periodic and stoichiometric cells of 162 atoms, with no surface and no hydrogen of their own. A learned potential cooled each from a melt, at 10 K/ps from 1,900 to 700 K, at no pressure. r²SCAN relaxed the cells to zero pressure, though a cube keeps a shear stress of about 1 GPa, and aged them: it put a vacancy (neutral, and +2) or a proton at each O, or a hydride beside each metal atom, relaxed, undid that and relaxed again, and kept any form that was over 0.04 eV lower with no O–O or metal–metal bond. A wider search can still find lower ones. A sputtered or ALD film isn't made so, and its structure may differ.", "known_errors": "At 34 sites r²SCAN's search was repeated with twice the effort and another seed. Of their 60 forms, 49 kept their energy within 0.05 eV. Seven came out lower, by up to 0.4 eV (about 30% of r²SCAN's gap), and four higher, by up to 0.75. Forms in five compositions were relaxed again in cells eight times as large, in r²SCAN at the lower cutoff and with no new search. Some bare vacancies then gave their electrons to the band, and fell by 0.4 to 1.5 eV (30% of r²SCAN's gap or more), so the small cell can hold forms that a film wouldn't. They were all three neutral ones whose filled level lay within 0.3 eV of the conduction edge, three of 13 from there to 0.7, and seven of nine at +1 within 0.6, but none of 13 deeper forms. With electrons kept at the defect, 39 levels moved by 0.05 eV (root mean square; 4% of that gap), and 81 formation energies by 0.06, but 20 others, in which more than five atoms move over 0.5 Å, by 0.18 (15%). At the same structures, 16 r²SCAN levels differed in VASP by 0.04 eV, and 40 formation energies by 0.07 (root mean squares; 3 and 5% of the gap). From each method's conduction edge, 29 levels lay on average 0.57 eV higher in r²SCAN than in the RPA with G₀W₀'s edge, and 0.40 higher in HSE06 (19 and 14% of G₀W₀'s gap). DD-PBE0's and HISS's differed from the RPA's by 2 and 5% of it (root mean squares), though their gaps are 17% wider. Where the ionised vacancy barely stays at its site, how far it settles depends on the search. ", "lab_check": "We found no measured thermodynamic level or formation energy of this defect in an amorphous film, so those and their trends with composition are unchecked. In crystalline ZnO, each method makes the vacancy deep, with no stable +1 charge, as is observed. Its filled level's depth there was 32% (1.0 eV) less than its absorption peak's energy in HSE06, which misses our bar of 0.8 eV, and 9 to 11% less in DD-PBE0 and HISS. With no bar set, 53 neutral vacancies' filled levels in amorphous InGaZnO₄ were compared with the mean optical depths of states in two sorts of transistor, which were put down to vacancies only by comparison with DFT. On average HSE06's were 17 and 31% too shallow, DD-PBE0's 36 and 13% too deep, and HISS's within 15%. HSE06's gap of amorphous InGaZnO₄ is 21% under measured ones, and DD-PBE0's and HISS's are 8 to 9% over.", "cell": {"atoms": "Ga36 Zn36 O90", "side_Å": 12.7, "film's_density_g/cm³": 5.17}, "site": "cell 5, site 79 (Ga3), an O that was chosen at random, apart from its cell's others", "that_O_in_the_perfect_film": {"its_metals_(and_how_many_O_each_has)": "Ga at 1.88 Å (4 O), Ga at 1.88 Å (4 O), Ga at 1.97 Å (5 O)", "Bader_charge_e": -1.31, "electron's_potential_energy_over_the_mean_at_O_eV": -0.64, "atoms_within_3.5_Å_xyz": "O 0.00 0.00 0.00; Ga 0.77 -0.95 -1.42; Ga -1.86 0.20 0.14; Ga 0.97 1.70 0.22; O 0.73 2.07 -1.61; O 0.90 1.08 2.45; O -2.27 1.29 -1.30; O 2.54 -0.44 -1.41; Zn -0.82 1.40 -2.55; O 0.01 -0.46 -3.05; O -2.46 0.97 1.68; O 0.55 -2.76 -1.40; O 0.00 3.11 0.97; O -3.08 -1.13 -0.45; O 2.80 1.79 0.59"}, "cell's_gap_eV": {"r²SCAN": 1.92, "HSE06": 3.17, "DD-PBE0": 4.44, "HISS": 4.1, "HSE06, relaxed": 3.19}, "calculated_static_permittivity_in_the_correction": 10.8, "charges": [{"charge": "+2", "starting_structures": "29, of which 6 went to another place or bonding", "has_settled_at_another_O_site": {"its_metals_(and_how_many_O_each_has)": "Ga at 1.89 Å (4 O), Ga at 1.90 Å (4 O), Ga at 1.91 Å (4 O)", "Bader_charge_e": -1.32, "electron's_potential_energy_over_the_mean_at_O_eV": -0.4}, "from_the_chosen_site_Å": 3.31, "film's_change": {"furthest_move": "O by 3.40 Å", "move_over_0.5_Å": "9 O, 2 Zn and 1 Ga", "bonds_broken": "4 Ga–O and 6 Zn–O", "bonds_made": "4 Ga–O and 2 Zn–O"}, "atoms_within_3.5_Å_xyz": "O 0.33 -0.31 1.40; Ga 1.35 1.04 0.68; O 0.88 1.31 -1.07; Ga -0.88 1.13 -1.69; Ga -0.31 -1.98 1.52; O -2.01 -0.34 -1.93; O 0.67 -2.82 0.22; Zn -0.52 0.83 2.78; O 0.73 2.15 2.00; O -1.65 2.49 -0.77; O 3.21 1.04 0.47", "formation_energy_eV": {"r²SCAN": 4.24, "HSE06": 4.54, "DD-PBE0": 5.61, "HISS": 5.34, "HSE06, relaxed": 4.58}, "of_which_the_images'_correction_in_r²SCAN_eV": 0.45, "a_lower_form_one_hop_away": {"hop": "the vacancy moves", "barrier_in_r²SCAN_eV": 0.67, "formation_energy_eV": {"r²SCAN": 3.7, "HSE06": 4.12, "DD-PBE0": 5.26, "HISS": 5.18, "HSE06, relaxed": 4.16}}, "formation_energy_at_the_chosen_site,_before_it_settles_eV": {"r²SCAN": 4.99, "HSE06": 5.3, "DD-PBE0": 6.41, "HISS": 6.22, "HSE06, relaxed": 5.33}}, {"charge": "+1", "starting_structures": "4, of which 1 gave electrons to the conduction band", "trapped_electrons": {"of_the_highest_filled_level": "Ga with 3 O has 42% (and gains 0.57 e), Ga with 4 O has 4% (and gains 0.07 e)", "closest_of_those_metals": "Ga–Ga at 3.46 Å, against 3.12 in the perfect film"}, "film's_change": {"furthest_move": "Ga by 1.18 Å", "move_over_0.5_Å": "1 Ga and 1 O", "bonds_broken": "1 Ga–O", "bonds_made": "1 Ga–O"}, "trapped_electrons'_Kohn–Sham_level_eV": {"r²SCAN": -1.02, "HSE06": -1.62, "DD-PBE0": -2.73, "HISS": -2.2, "HSE06, relaxed": -1.64}, "formation_energy_eV": {"r²SCAN": 5.79, "HSE06": 5.95, "DD-PBE0": 6.56, "HISS": 6.66, "HSE06, relaxed": 5.97}, "of_which_the_images'_correction_in_r²SCAN_eV": 0.11}, {"charge": "0", "starting_structures": "31", "trapped_electrons": {"of_the_highest_filled_level": "Ga with 3 O has 13% (and gains 0.62 e), Ga with 3 O has 12% (and gains 0.62 e)", "closest_of_those_metals": "Ga–Ga at 2.64 Å, against 3.27 in the perfect film"}, "film's_change": {"furthest_move": "Ga by 0.43 Å"}, "atoms_within_3.5_Å_xyz": "Ga 0.48 -0.88 -1.23; Ga -1.67 0.04 0.01; Ga 1.20 2.06 0.28; O 0.95 1.09 2.17; O 0.67 2.11 -1.48; O 2.34 -0.35 -1.25; O -2.30 0.93 1.55; O -2.31 1.21 -1.34; Zn -0.82 1.41 -2.54; O 0.01 -0.41 -3.03; O 0.55 -2.73 -1.48; O -3.15 -1.15 -0.43; Zn 0.41 -0.48 3.35; O 0.07 3.29 1.04", "trapped_electrons'_Kohn–Sham_level_eV": {"r²SCAN": -1.79, "HSE06": -2.66, "DD-PBE0": -3.81, "HISS": -3.34, "HSE06, relaxed": -2.65}, "formation_energy_eV": {"r²SCAN": 4.43, "HSE06": 4.28, "DD-PBE0": 4.41, "HISS": 4.74, "HSE06, relaxed": 4.28}}], "level_(+2/0)_from_the_conduction_edge_eV": {"r²SCAN": 0.1, "HSE06": -0.13, "DD-PBE0": -0.6, "HISS": -0.3, "HSE06, relaxed": -0.15}, "that_level_with_the_lower_forms_one_hop_away_eV": {"r²SCAN": 0.37, "HSE06": 0.08, "DD-PBE0": -0.43, "HISS": -0.22, "HSE06, relaxed": 0.06}, "stable_charge_at_the_conduction_edge,_before_any_hop": {"HSE06": "0", "DD-PBE0": "0", "HISS": "0", "HSE06, relaxed": "0"}, "levels_with_every_charge_at_the_chosen_site_eV": {"(+2/0)": {"r²SCAN": -0.28, "HSE06": -0.51, "DD-PBE0": -1.0, "HISS": -0.74, "HSE06, relaxed": -0.53}, "(+2/+1)": {"r²SCAN": 0.8, "HSE06": 0.66, "DD-PBE0": 0.15, "HISS": 0.45, "HSE06, relaxed": 0.64}, "(+1/0)": {"r²SCAN": -1.36, "HSE06": -1.67, "DD-PBE0": -2.15, "HISS": -1.92, "HSE06, relaxed": -1.69}}, "correlation_energy_U_there,_the_second_electron's_level_less_the_first's_eV": {"r²SCAN": -2.16, "HSE06": -2.33, "DD-PBE0": -2.3, "HISS": -2.37, "HSE06, relaxed": -2.33}, "notes": ["At charge +2, the film doesn't go back once the defect is undone, but in r²SCAN stays 0.28 eV over where it began.", "In HSE06 and relaxed HSE06, the other charge is the stable one after that hop."], "note_on_the_runs": "A run of rough relaxations has up to four, with the time of all and the steps of the longest.", "run_times": ["rough r²SCAN relaxations of a search, in our DFT code, 51 runs (161 to 162 atoms): 54 to 2,641 s each on 4 vCPUs (AMD EPYC, Intel Xeon).", "relaxations with a learned potential, and not DFT, 2 runs (161 atoms): 4 to 5 s each on one shared H100.", "r²SCAN relaxation and single point, in our DFT code, 6 runs (161 to 162 atoms): 153 to 1,229 s each on 8 vCPUs (AMD EPYC, Intel Xeon).", "single points in HSE06, DD-PBE0, HISS, with the search for lower states, in our DFT code, 5 runs (161 to 162 atoms): 36 to 124 s each on one H100.", "HSE06 relaxation and single point, in our DFT code, 5 runs (161 to 162 atoms): 20 to 60 s each on one H100.", "the molecule O₂ in each method, in our DFT code (2 atoms): 79 s on one H200.", "r²SCAN force constants by finite differences, in our DFT code (162 atoms): 183 s on 8 vCPUs (AMD EPYC).", "single points in r²SCAN, HSE06, DD-PBE0, HISS, with the search for lower states, in our DFT code (162 atoms): 117 s on one H100.", "single points in HSE06, with the search for lower states, in our DFT code (162 atoms): 39 s on one H100."]}